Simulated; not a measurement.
{"formula": "Hf2IrAl3", "space_group": "P6_3/mmc", "property": "relaxed structure and formation energy", "method": {"name": "r²SCAN", "program": "dft", "known_error": "On alloys and other crystals with few anions or none in our tests, it missed measured formation enthalpies by 0.05 eV per atom and volumes by 1.5% on average. Its competing phases and elements may have used any of our builds. Put on one zero, their energies agreed within 0.13 meV per atom in nine of ten, but about one magnetic run in fifty ended in another state."}, "notes": ["A learned potential took the relaxation's first steps, and DFT finished it. No distortion of lower symmetry was looked for, except any that an order of spins or orbitals brings, so the crystal may be unstable against one.", "The values with spin–orbit coupling rest on a further run, with no atom moved and the spins started along c. All the others leave it out.", "The hull is built from a list of measured and predicted phases of these elements, in the same method. Most of those were relaxed by a learned potential and then loosely by DFT, which in a few left the potential's cell as it was.", "In our tests the cohesive energies of 22 transition metals missed by 0.4 eV per atom on average, and a compound carries its elements' errors in proportion.", "The states at the Fermi level are averaged over about 0.1 eV.", "The formation energy is relative to hcp Hf, fcc Ir and fcc Al.", "Our list of phases has no other structure of this formula, so none was compared."], "caution": "Some of these results are doubtful; see the notes after them.", "values": {"formation_energy_eV_per_atom": -0.787, "energy_above_hull_meV_per_atom": 0, "cohesive_energy_eV_per_atom": 5.89, "band_gap_eV": 0.0, "states_at_fermi_level_per_eV_per_atom": 0.54, "unenhanced_sommerfeld_coefficient_mJ_per_K2_per_mol_of_atoms": 1.28, "density_g_per_cm3": 10.5, "volume_Å3_per_atom": 16.61, "magnetic_order": "ferromagnetic", "kind_of_order_is_decided_in_this_method": true, "net_moment_μB_per_formula_unit": 1.19, "formation_energy_with_spin_orbit_eV_per_atom": -0.793, "band_gap_with_spin_orbit_eV": 0.0, "states_at_fermi_level_with_spin_orbit_per_eV_per_atom": 0.58, "dimensions_of_bonding": 3, "is_polar": false, "nearest_neighbours_Å": {"Ir–Al": 2.59, "Hf–Al": 3.02}, "neighbours": {"Hf": "9 Al (3 at 3.02 and 6 at 3.06 Å), 3 Ir at 3.07 Å and 4 Hf (1 at 3.15 and 3 at 3.20 Å)", "Ir": "6 Al at 2.59 Å and 6 Hf at 3.07 Å [icosahedron]", "Al": "2 Ir at 2.59 Å, 4 Al (2 at 2.60 and 2 at 2.64 Å) and 6 Hf (2 at 3.02 and 4 at 3.06 Å) [icosahedron]"}, "lowest_mixture_of_other_formulas": [{"formula": "Hf6Al7", "space_group": "R-3m", "share_of_atoms": 0.419, "formation_energy_eV_per_atom": -0.489, "structure_is_from": "Alexandria"}, {"formula": "Hf3Ir4Al8", "space_group": "Fm-3m", "share_of_atoms": 0.403, "formation_energy_eV_per_atom": -0.942, "structure_is_from": "Alexandria"}, {"formula": "HfIrAl", "space_group": "Pnma", "share_of_atoms": 0.177, "formation_energy_eV_per_atom": -1.016, "structure_is_from": "OQMD"}], "energy_above_that_mixture_meV_per_atom": -22}, "structure": {"cell": {"a": 5.237, "c": 8.392}, "sites": [["Hf", "4f", "1/3", "2/3", 0.0622], ["Ir", "2a", 0, 0, 0], ["Al", "6h", 0.832, 0.664, 0.25]], "relaxed_in": "r²SCAN", "before_relaxation": {"source": "a calculated one from the Alexandria database", "space_group": "P6_3/mmc", "cell": {"a": 5.257, "c": 8.429}, "sites": [["Hf", "4f", "1/3", "2/3", 0.0635], ["Ir", "2a", 0, 0, 0], ["Al", "6h", 0.8315, 0.663, 0.25]]}}, "notes_on_the_results": {"notes": ["The relaxed crystal is itself among the listed phases, one from Alexandria.", "DFT often gives a metal weak moments that the real one lacks, so this one's may not be real."]}, "run_times": {"relaxation_and_ground_state": ["The learned potential PET-MAD, first guess at the structure, which DFT may not use (12 atoms): 10 s on 4 vCPUs (Intel Xeon).", "r²SCAN single point, 4 runs (12 atoms): from 9 s (320 k-points, light settings) to 20 s (600 k-points) on 4 vCPUs, summing to 56 s.", "r²SCAN single point, 6 runs (spin-polarised): from 17 s (12 atoms, 320 k-points, light settings) to 50 s (24 atoms, 160 k-points, light settings) on 16 vCPUs (AMD EPYC), summing to 2.9 min.", "r²SCAN relaxation, 2 runs (12 atoms, 245 k-points): 11 s (6 steps) and 16 s (spin-polarised, 5 steps) on 16 vCPUs (AMD EPYC).", "r²SCAN single point, 2 runs (12 atoms, 320 k-points, spin-polarised, light settings): 66 to 69 s each on 4 vCPUs.", "r²SCAN single point with band energies (12 atoms, 600 k-points, bands at 125 k-points, spin-polarised): 24 s on 16 vCPUs (AMD EPYC).", "r²SCAN single point with density of states (12 atoms, 144 k-points, 1,152-point k-mesh for the density of states, spin-polarised): 18 s on 16 vCPUs (AMD EPYC).", "r²SCAN+SOC single point with density of states (12 atoms, 144 k-points, 1,152-point k-mesh for the density of states): 44 s on 16 vCPUs (AMD EPYC).", "Together these used 90 vCPU-minutes."]}}